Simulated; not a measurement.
{"formula": "CsNiCl3", "space_group": "P6_3/mmc", "property": "surface energy and band edges", "of": {"face": "(1 0 -1 0)", "termination": "Cs, with Cl at 0.14 Å beneath it as cut"}, "method": {"name": "r²SCAN+U+rVV10 (U = 2.4 eV on Ni) on a slab, with HSE06 for the band edges that are marked so", "program": "dft", "known_error": "Magnets with a gap are untested, and on ten faces of other crystals ionisation energies were on average 0.8 eV too low in r²SCAN and 0.4 eV off in HSE06, and up to 1.7 and 1.1 too low. No slab in those tests had a U."}, "notes": ["The slab was started in the crystal's magnetic order, and no other was tried at the face.", "The moments are sizes, for each element's outermost atoms, however deep those lie. Each is within a sphere whose radius is about 0.4 of its atom's shortest bond, so a change in that bond at the face changes the value by that alone.", "The cut breaks 19.0 Cs–Cl (3.56 to 3.68 Å) bonds per nm², for the two new faces together.", "With a U, the d or f electrons at a face may have several states, and no other was sought.", "The slab is bare and stoichiometric. A learned potential (PET-OMat) chose its cut and starting positions, from which r²SCAN+U+rVV10 relaxed it, with its middle held. A reconstruction may have been missed.", "The remaining notes are on the crystal's structure and ground state.", "In our tests on five chlorides and bromides, the gap in r²SCAN with a U was up to 1.5 eV too narrow.", "r²SCAN+U+rVV10 can choose the wrong magnetic order, or give one to a crystal that really has none."], "values": {"surface_energy_J_per_m2": 0.23, "ionisation_energy_eV": 6.13, "electron_affinity_eV": 2.72, "ionisation_energy_hse06_eV": 6.64, "electron_affinity_hse06_eV": 2.17, "gap_at_face_eV": 3.41, "tensile_surface_stress_averaged_over_directions_N_per_m": 0.1, "outer_atoms_move_out_from_slab_middle_A": {"Cs": -0.18}, "moment_within_spheres_of_topmost_atoms_μB": {"Ni": 1.67}, "their_moment_within_spheres_in_the_crystal_μB": {"Ni": 1.67}}, "structure": {"cell": {"a": 7.114, "c": 5.914}, "sites": [["Cs", "2c", "1/3", "2/3", 0.25], ["Ni", "2a", 0, 0, 0], ["Cl", "6h", 0.845, 0.69, 0.25]], "relaxed_in": "r²SCAN+U+rVV10 (U = 2.4 eV on Ni)", "starting_structure": "a measured one from the Crystallography Open Database", "slab": {"atoms": 40, "thickness_A": 24.6, "surface_cell": {"a": 5.91, "b": 7.11, "gamma": 90.0}}}, "ground_state": {"method": "r²SCAN+U+rVV10", "program": "dft", "energy_above_hull_meV_per_atom": 0, "magnetic_order": "antiferromagnetic"}, "run_times": {"this_property": ["The learned potential PET-OMat, first guess at the structure, which DFT may not use (20 atoms): 8 s on 4 vCPUs (AMD EPYC).", "The learned potential PET-OMat, screening and relaxations of candidate slabs, 4 runs: from 59 s (at most 96 atoms, 1 face) to 6.2 min (at most 200 atoms, 3 faces) on 16 vCPUs (AMD EPYC), summing to 13 min.", "r²SCAN+U+rVV10 relaxation in a fixed cell, 8 runs (spin-polarised, cell with vacuum): from 20 s (20 atoms, 9 k-points, 4 steps) to 3.6 min (100 atoms, 3 k-points, 5 steps) on 16 vCPUs (AMD EPYC), summing to 13 min.", "r²SCAN+U+rVV10 single point, 13 runs (spin-polarised): from 12 s (40 atoms, 3 k-points, cell with vacuum) to 2.7 min (100 atoms, 8 k-points, cell with vacuum) on 16 vCPUs (AMD EPYC), summing to 12 min.", "r²SCAN+U+rVV10 single point, 2 runs (20 atoms, spin-polarised): 22 s (6 k-points, cell with vacuum) and 23 s (24 k-points) on 4 vCPUs (AMD EPYC).", "r²SCAN+U+rVV10 single point with band energies, 4 runs (spin-polarised, cell with vacuum): from 76 s (40 atoms, 12 k-points, bands at 22 k-points) to 7.8 min (100 atoms, 8 k-points, bands at 13 k-points) on 16 vCPUs (AMD EPYC), summing to 18 min.", "r²SCAN+U+rVV10 single point with band energies (20 atoms, 18 k-points, bands at 1 k-point, spin-polarised): 20 s on 4 vCPUs (AMD EPYC).", "HSE06 single point with band energies (20 atoms, 18 k-points, bands at 3 k-points, spin-polarised): 75 s on 16 vCPUs (AMD EPYC).", "HSE06 single point, 4 runs (spin-polarised, cell with vacuum): from 83 s (20 atoms, 6 k-points) to 6.6 min (60 atoms, 3 k-points) on 16 vCPUs (AMD EPYC), summing to 13 min.", "Together these used 19 vCPU-hours.", "These runs were for 4 cuts of its faces together."]}}